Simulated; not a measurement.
{"formula": "Dy2TiO5", "space_group": "Pnma", "property": "band gap", "method": {"name": "HSE06, without phonons or spin–orbit coupling", "program": "our DFT code"}, "notes": ["HSE06's band edges were sought on its k-mesh, at points where the ground state's bands lie at or near their edges, and where its own levels pointed to a narrower gap. So a place that symmetry doesn't fix is usually taken from those bands, and is only rough.", "Real 4f levels can lie within the gap, and absorb light below it.", "Coordinates of k are in the reciprocal axes of the conventional cell.", "The remaining notes are on the crystal's structure and ground state.", "Dy is calculated as trivalent, with its 4f electrons held in the core, so their moment and levels are left out. Its PAW file is pslibrary's, regenerated with an added f projector that was set by agreement with VASP."], "caution": "The crystal's structure or ground state is in some doubt; see the notes after the results.", "values": {"band_gap_eV": 5.2, "gap_type": "indirect", "valence_top_at": "near k = (0.37, 0.36, 0)", "conduction_bottom_at": "Γ", "least_direct_gap_eV": 5.29, "least_direct_gap_at": "Γ"}, "structure": {"cell": {"a": 10.326, "b": 3.681, "c": 11.233}, "sites": [["Dy", "4c", 0.1159, 0.25, 0.2237], ["Dy", "4c", 0.1364, 0.25, 0.5559], ["Ti", "4c", 0.1734, 0.25, 0.8809], ["O", "4c", 0.006, 0.25, 0.846], ["O", "4c", 0.2242, 0.25, 0.043], ["O", "4c", 0.2557, 0.25, 0.7297], ["O", "4c", 0.264, 0.25, 0.3836], ["O", "4c", 0.4937, 0.25, 0.105]], "relaxed_in": "r²SCAN", "starting_structure": "a calculated one from the Materials Project"}, "ground_state": {"method": "r²SCAN", "program": "our DFT code", "energy_above_hull_meV_per_atom": 0, "band_gap_eV": 3.88, "magnetic_order_without_4f_moments": "none"}, "notes_on_the_results": {"notes": ["The remaining notes are on the crystal's structure and ground state.", "Learned potentials relaxed some other structures of this formula and put them higher, and DFT didn't calculate them, so one may still be lower."], "on_the_method": {"known_error": "In our tests on 35 oxides of early transition metals to which it gave over 4 eV, HSE06's gap was always wider than the measured one, mostly an edge of absorption, by 1.0 eV on average."}}, "run_times": {"this_property": ["Our DFT code, HSE06 single point with band energies (32 atoms, 12 k-points, bands at 7 k-points): 6.2 min on 16 vCPUs (AMD EPYC)."]}}